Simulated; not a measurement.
{"formula": "Ti1.5Al0.5O3", "space_group": "P-1", "property": "random alloy", "of": {"alloy": "(Ti1-xAlx)2O3", "x": 0.25}, "method": {"name": "r²SCAN+U (U = 1.4 eV on Ti) on a special quasirandom cell of 60 atoms, at 0 K and without the entropy of mixing; the gap is HSE06's without spin–orbit coupling, from that cell's highest filled level to its lowest empty one", "program": "The DFT code, and icet 4.0 for the arrangement", "known_error": "In our tests on seven magnetic oxides of Ti or V, HSE06's gap was 0.9 to 2.2 eV wider than the measured one."}, "notes": ["The gap is that of one small arrangement, whose outermost levels may lie on a few atoms, so it can differ in a larger cell.", "HSE06 can hold up the moments of an open d shell, and open a false gap in a compound that is really a metal, or make a real gap far too wide.", "r²SCAN+U can choose the wrong magnetic order for an end member, or give one to a crystal that really has none.", "The distances are means over each shared site's 6 nearest atoms.", "Al is spread evenly over 2 kinds of site, though real atoms may prefer one.", "The formation energy is relative to fcc Al, Ti's fitted energy and O₂'s fitted energy."], "caution": "Some of these results are doubtful; see the notes after them.", "structure": {"cell": {"a": 5.057, "b": 5.066, "c": 5.43, "alpha": 117.25, "beta": 89.87, "gamma": 120.03}, "sites": [[{"Ti": 0.75, "Al": 0.25}, "2i", 0.1449, 0.2972, 0.4465], [{"Ti": 0.75, "Al": 0.25}, "2i", 0.3503, 0.7021, 0.0546], ["O", "2i", 0.0534, 0.8038, 0.251], ["O", "2i", 0.2514, 0.807, 0.7524], ["O", "2i", 0.4442, 0.4992, 0.251]], "relaxed_in": "r²SCAN+U", "starting_structure": "one between the relaxed Ti2O3 and Al2O3, both begun in the structure of Ti2O3, which is a measured one from the Crystallography Open Database"}, "values": {"band_gap_eV": 1.91, "mixing_energy_meV_per_atom": 26.6, "interaction_parameter_eV_per_shared_site": 0.354, "formation_energy_eV_per_atom": -3.173, "net_spin_moment_μB_per_atom": 0.0, "mean_sizes_of_spin_moments_in_atomic_spheres_μB": {"Ti": 0.63}, "density_g_per_cm3": 4.33, "volume_Å3_per_atom": 10.23, "volume_above_vegards_law_percent": 0.1, "mean_nearest_neighbour_distances_Å": {"Ti–O": 2.07, "Al–O": 1.95}}, "ground_state": {"method": "r²SCAN+U", "program": "dft", "energy_above_hull_meV_per_atom": 35}, "notes_on_the_results": {"notes": ["Among measured and predicted phases the hull is of Ti2O3 (Immm) and Al2O3 (R-3c), and lies 8 meV per atom below the end members in this structure, from which the mixing energy is taken.", "The cell's spins were started in the antiferromagnetic order that was found for Ti2O3, with its ions' orbitals filled as in the end members. No other start was tried, so a lower state may exist, and a real alloy's spins may be disordered. The mixing energy is taken from each end member's own lowest state, which for Al2O3 has no moments.", "A U can give moments to a compound with one d electron that really has none, as it does the metal SrVO₃, and VO₂, whose ions really pair. An end member here has similarly small moments, so the alloy's values may share that doubt.", "The structure is the supercell's average, in Ti2O3's symmetry, and the atoms lie up to 0.19 Å from its sites. A learned potential took the relaxation's first steps, and DFT finished it.", "Another structure of this formula, one from the Materials Project in space group P-3, lies 56 meV per atom above the crystal."]}, "run_times": {"this_property": ["r²SCAN+U single point, 41 runs: from 5 s (10 atoms, 5×5×5 k-mesh, light settings) to 4.4 min (10 atoms, 108 k-points, spin-polarised) on 4 vCPUs, summing to 38 min.", "r²SCAN+U single point, 7 runs (spin-polarised): from 17 s (20 atoms, 108 k-points, light settings) to 2.3 min (20 atoms, 256 k-points) on 16 vCPUs, summing to 7.0 min.", "r²SCAN+U single point (60 atoms, 64 k-points, spin-polarised): 25 min on 32 vCPUs (Intel Xeon).", "r²SCAN+U search for the lowest filling of the orbitals, 6 runs (spin-polarised, light settings): from 41 s to 6.0 min (both of those: 10 atoms, 3×3×3 k-mesh) on 4 vCPUs, summing to 13 min.", "r²SCAN+U relaxation, 16 runs: from 22 s (10 atoms, 108 k-points, spin-polarised, 7 steps) to 11 min (20 atoms, 98 k-points, spin-polarised, 18 steps) on 16 vCPUs, summing to 44 min.", "r²SCAN+U relaxation (60 atoms, 36 k-points, spin-polarised, 3 steps): 18 min on 32 vCPUs (AMD EPYC).", "r²SCAN+U single point with band energies, 3 runs (20 atoms, 256 k-points, spin-polarised): from 1.9 min (bands at 41 k-points) to 2.8 min (bands at 306 k-points) on 16 vCPUs (Intel Xeon), summing to 6.6 min.", "r²SCAN+U single point with band energies, 2 runs (60 atoms, 64 k-points, spin-polarised): 22 min (bands at 44 k-points) and 40 min (bands at 96 k-points) on 32 vCPUs (Intel Xeon).", "The learned potential PET-MAD, first guess at the structure, which DFT may not use (20 atoms): 19 s on 4 vCPUs (Intel Xeon).", "r²SCAN single point, 3 runs (20 atoms): from 3 s (240 k-points) to 10 s (75 k-points, spin-polarised) on 16 vCPUs (AMD EPYC), summing to 19 s.", "r²SCAN single point (10 atoms, 448 k-points): 3 s on 4 vCPUs (AMD EPYC).", "r²SCAN relaxation, 3 runs (20 atoms): from 6 s (32 k-points, 2 steps) to 21 s (75 k-points, 9 steps) on 16 vCPUs, summing to 44 s.", "r²SCAN single point with band energies, 2 runs (10 atoms, 448 k-points): 5 s (bands at 101 k-points) and 5 s (bands at 3 k-points) on 4 vCPUs.", "The learned potential PET-OMat, relaxations of the shaken end members, with the choice of their supercell (60 atoms): 27 s on 4 vCPUs (Intel Xeon).", "icet and the learned potential PET-OMat, search for a special quasirandom structure, and its relaxation to start DFT from (60 atoms): 29 s on 4 vCPUs (Intel Xeon).", "r²SCAN+U relaxation, with its SCF unconverged, 4 runs (60 atoms, 36 k-points, spin-polarised): 11 to 15 min each on 16 vCPUs, summing to 50 min.", "r²SCAN+U relaxation, unconverged, 3 runs (60 atoms, 36 k-points, spin-polarised, 6 steps): 43 to 44 min each on 32 vCPUs (AMD EPYC), summing to 2.2 h.", "r²SCAN+U single point, with its SCF unconverged (60 atoms, 64 k-points, spin-polarised): 29 min on 16 vCPUs (AMD EPYC).", "r²SCAN+U single point with band energies, with its SCF unconverged, 4 runs (60 atoms, 64 k-points, spin-polarised): from 31 min (bands at 44 k-points) to 59 min (bands at 96 k-points) on 16 vCPUs (AMD EPYC), summing to 2.9 h.", "HSE06 single point with band energies, 2 runs (60 atoms, 18 k-points, bands at 4 k-points, spin-polarised): 34 to 92 min each on 32 vCPUs (AMD EPYC).", "PBEsol+U single point, 2 runs (60 atoms, 8 k-points, spin-polarised): 45 to 72 s each on 16 vCPUs (AMD EPYC).", "PBEsol+U search for the lowest filling of the orbitals (60 atoms, 8 k-points, spin-polarised, light settings): 3.9 min on 16 vCPUs (AMD EPYC).", "Together these used 280 vCPU-hours.", "Its runs, timed or not, include those on its pure end members."]}}